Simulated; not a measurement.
{"formula": "LiZrCl4", "space_group": "P2/m", "property": "relaxed structure and formation energy", "method": {"name": "r²SCAN+rVV10", "program": "dft", "known_error": "On layered crystals in our tests, it missed measured formation enthalpies by 0.08 eV per atom and volumes by 1.9% on average. Its competing phases and elements may have used any of our builds. Put on one zero, their energies agreed within 0.13 meV per atom in nine of ten, but about one magnetic run in fifty ended in another state."}, "notes": ["A learned potential took the relaxation's first steps, and DFT finished it. No distortion of lower symmetry was looked for, except any that an order of spins or orbitals brings, so the crystal may be unstable against one.", "The hull is built from a list of measured and predicted phases of these elements, in the same method. Most of those were relaxed by a learned potential and then loosely by DFT, which in a few left the potential's cell as it was.", "In our tests the cohesive energies of 22 transition metals missed by 0.4 eV per atom on average, and a compound carries its elements' errors in proportion.", "The states at the Fermi level are averaged over about 0.1 eV.", "A label such as Cl1 counts that element's sites, in the structure's order.", "The formation energy is relative to bcc Li, ω-Zr (lower in r²SCAN+rVV10 than its usual form) and Cl₂ molecules.", "Our list of phases has no other structure of this formula, so none was compared.", "Without a U, r²SCAN+rVV10 can turn an insulating oxide or halide with moments into a metal.", "r²SCAN+rVV10 can give a metal moments that are too large, or that the real one lacks, and can choose the wrong order."], "caution": "Some of these results are doubtful; see the notes after them.", "structure": {"cell": {"a": 6.455, "b": 3.418, "c": 6.015, "beta": 88.49}, "sites": [["Li", "1a", 0, 0, 0], ["Zr", "1e", 0.5, 0.5, 0], ["Cl", "2m", 0.33, 0, 0.7404], ["Cl", "2n", 0.1734, 0.5, 0.2287]], "relaxed_in": "r²SCAN+rVV10", "before_relaxation": {"source": "a calculated one from the Alexandria database", "space_group": "P2/m", "cell": {"a": 6.651, "b": 3.462, "c": 6.797, "beta": 91.1}, "sites": [["Li", "1a", 0, 0, 0], ["Zr", "1e", 0.5, 0.5, 0], ["Cl", "2m", 0.3296, 0, 0.7655], ["Cl", "2n", 0.1844, 0.5, 0.1973]]}}, "values": {"formation_energy_eV_per_atom": -2.09, "energy_above_hull_meV_per_atom": 46, "cohesive_energy_eV_per_atom": 4.23, "band_gap_eV": 0.0, "states_at_fermi_level_per_eV_per_atom": 0.22, "unenhanced_sommerfeld_coefficient_mJ_per_K2_per_mol_of_atoms": 0.52, "density_g_per_cm3": 3.0, "volume_Å3_per_atom": 22.11, "magnetic_order": "ferromagnetic", "kind_of_order_is_decided_in_this_method": false, "net_moment_μB_per_formula_unit": 0.18, "dimensions_of_bonding": 2, "is_polar": false, "nearest_neighbours_Å": {"Li–Cl": 2.48, "Zr–Cl": 2.49}, "neighbours": {"Li": "6 Cl (4 at 2.48 and 2 at 2.61 Å) [LiCl₆ octahedron]", "Zr": "6 Cl (2 at 2.49 and 4 at 2.58 Å) and 2 Zr at 3.42 Å [ZrCl₆ octahedron, angles 83 to 97°]", "Cl1": "2 Zr at 2.58 Å and 1 Li at 2.61 Å", "Cl2": "2 Li at 2.48 Å and 1 Zr at 2.49 Å"}, "shortest_distances_of_other_pairs_Å": {"Li–Li": 3.42, "Li–Zr": 3.65}, "lowest_mixture_of_other_formulas": [{"formula": "Li2ZrCl6", "space_group": "P-31c", "share_of_atoms": 0.75, "formation_energy_eV_per_atom": -2.168, "structure_is_by_analogy": true}, {"formula": "ZrCl2", "space_group": "R3m", "share_of_atoms": 0.25, "formation_energy_eV_per_atom": -2.04, "structure_is_from": "the Materials Project"}], "energy_above_that_mixture_meV_per_atom": 46}, "notes_on_the_results": {"notes": ["Through its 6 Cl, Li shares edges with 2 Li and 4 Zr. Through its 6 Cl, Zr shares edges with 4 Li and 2 Zr.", "The strongest bonds, judged by their lengths, form layers, and the shortest contact between those is Cl–Cl at 3.58 Å.", "The magnetic order is undecided, since the lowest states are too close to rank with confidence.", "Its electrons could fill whole bands, but these overlap the next by at least 1.58 eV."]}, "run_times": {"relaxation_and_ground_state": ["The learned potential PET-MAD, first guess at the structure, which DFT may not use (6 atoms): 9 s on 4 vCPUs (AMD EPYC).", "r²SCAN+rVV10 single point, 6 runs (6 atoms): from 11 s (210 k-points, light settings) to 19 s (224 k-points, spin-polarised, light settings) on 4 vCPUs (Intel Xeon), summing to 86 s.", "r²SCAN+rVV10 single point, 5 runs (12 atoms, spin-polarised, light settings): from 5 s to 9 s (both of those: 112 k-points) on 16 vCPUs, summing to 38 s.", "r²SCAN+rVV10 relaxation, 3 runs (6 atoms): from 18 s (660 k-points, 7 steps) to 27 s (252 k-points, spin-polarised, 9 steps) on 16 vCPUs (Intel Xeon), summing to 71 s.", "r²SCAN+rVV10 single point with band energies (6 atoms, 660 k-points, bands at 456 k-points, spin-polarised): 36 s on 16 vCPUs (Intel Xeon).", "Together these used 45 vCPU-minutes."]}}